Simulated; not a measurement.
{"formula": "NH4TiOF3", "space_group": "Pma2", "property": "band gap under pressure", "method": {"name": "r²SCAN+rVV10, from cells of slightly less and more volume with the shape and atoms relaxed, at 0 K", "program": "dft", "known_error": "In our tests of r²SCAN on nine mostly stiff crystals without moments, the gap's dE/d ln V was on average 1.0 eV from the measured one and its dE/dP 7 meV per GPa, though a soft crystal's error per GPa can be many times that."}, "notes": ["Its molecules, chains or layers are only weakly bound to one another, so the modulus, and any slope per GPa, is rough.", "The remaining notes are on the crystal's structure and ground state.", "In a wide-gap oxide of Ti, V, Nb, Ta, Mo or W, the gap in r²SCAN+rVV10 is typically 0 to 15% below the measured edge of absorption, by our tests."], "caution": "Some of these results are doubtful; see the notes after them.", "structure": {"cell": {"a": 7.245, "b": 6.237, "c": 3.904}, "sites": [["N", "2c", 0.25, 0.4238, 0], ["H", "2c", 0.25, 0.291, 0.1622], ["H", "2c", 0.25, 0.5604, 0.1455], ["H", "4d", 0.1369, 0.4195, 0.8425], ["Ti", "2a", 0, 0, 0.4992], ["O", "2c", 0.25, 0.07, 0.4602], ["F", "2a", 0, 0, 0.9923], ["F", "4d", 0.0534, 0.705, 0.52]], "relaxed_in": "r²SCAN+rVV10", "starting_structure": "a calculated one from the Open Quantum Materials Database"}, "values": {"gap_slope_with_pressure_meV_per_GPa": 15.5, "gap_slope_with_log_volume_eV": -0.86, "least_direct_gap_slope_with_log_volume_eV": -0.91, "hydrostatic_bulk_modulus_GPa": 55.4}, "ground_state": {"method": "r²SCAN+rVV10", "program": "dft", "energy_above_hull_meV_per_atom": 44, "band_gap_eV": 3.41, "magnetic_order": "none"}, "notes_on_the_results": {"notes": ["With 2% less and more volume (steps of 0.02 in ln V), and the shape and atoms relaxed, the pressure changes by +1.21 and −1.01 GPa, which is a bulk modulus of 55.4 GPa. Each 1% of volume changes a by 0.19%, b by 0.61% and c by 0.19%.", "The r²SCAN+rVV10 gap changes by +17 meV when squeezed and by −18 meV when stretched, so dE/d ln V is −0.86 eV and dE/dP is 15.5 meV per GPa.", "The least direct gap changes by +18 meV when squeezed and by −19 meV when stretched, so its dE/d ln V is −0.91 eV and its dE/dP is 16.4 meV per GPa.", "A small strain leads to a lower energy, so the structure may be unstable, and these results are for it with its symmetry kept.", "A slope of under 1 eV in the volume is within the method's error, so even its sign is unsure."]}, "run_times": {"this_property": ["r²SCAN+rVV10 relaxation in a fixed cell, 6 runs (20 atoms, 224 k-points): from 10 s (1 step) to 25 s (6 steps) on 16 vCPUs (AMD EPYC), summing to 1.9 min.", "r²SCAN+rVV10 single point with band energies, 3 runs (20 atoms, bands at 61 k-points): from 8 s to 12 s (both of those: 54 k-points) on 16 vCPUs (AMD EPYC), summing to 29 s.", "Together these used 38 vCPU-minutes."]}}